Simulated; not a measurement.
{"material": "amorphous Si₀.₆La₀.₄O₁.₃₁N₀.₃₃ on Si", "family": "amorphous insulators on silicon, germanium and other cubic channels", "design": {"channel": "Si", "host": "Si", "guest": "La", "share": 0.4, "nitrogen": 0.2}, "what": "one periodic stack of amorphous Si₀.₆La₀.₄O₁.₃₁N₀.₃₃ and Si(001), with two interfaces", "formula": "La18N18O70Si115", "method": "A stack is periodic, with two abrupt interfaces on Si(001), and has no native oxide, interlayer, hydrogen or fixed charge. The insulator has just enough extra anions to take the electrons of the faces' cut bonds. The insulator was melted and quenched between the faces by the learned potential PET-MAD, with every mass set to 25 u, under restraints that keep the channel whole, its back bonds free of anions, the anions apart and the film unpolarised. Then r²SCAN relaxed it for up to about eight steps at one k-point, with the channel's inner planes held, and lined up the two sides by the potentials at their atoms. The insulator's edges are medians over 6 cells of the glass alone, which PET-MAD quenched and r²SCAN relaxed. They are from PBE0 with 1/ε∞ of exact exchange, in one snapshot of PET-MAD's zero-point and 300 K vibrations. The channel's edges are HSE06's at r²SCAN's lattice, with the valence edge raised as spin–orbit coupling raises r²SCAN's. The code is our DFT code, but for the channel's lattice and spin–orbit shift and the glass's ε∞, which are VASP's.", "check_against_measurements": {"summary": "This method failed its check, against internal photoemission from one group on 12 channels and photoemission from seven groups on silicon. Between channels, a change in the insulator's conduction edge over the channel's valence edge was 0.68 eV off (root mean square), where 0.5 was allowed and predicting no change gives 0.70. A change of insulator was 0.69 eV off for electrons, against 0.64, and 0.87 for holes, against 0.92. Without silica, both were about twice as far off as predicting no change. Against internal photoemission, the conduction edges of insulators other than silica lay 0.5 eV too low on silicon, on average, and 0.5 eV too high on germanium. Barriers for holes were 0.7 eV too high on average, and Al₂O₃'s and HfO₂'s on silicon 0.9 to 2.3 eV too high. Nine of the alloy channels weren't compared, SiGe among them. The channel's gap, which the barrier for electrons subtracts, is unchecked, as are the density, the permittivity and the bonds.", "properties": {}}, "caveats": ["The potential feels no long-range field, and it sets where the ions near the interface end up, and so the interface's dipole. Melting eight pairs again in r²SCAN moved their mean barriers by up to 0.7 eV, and the standard errors leave that out.", "A stack has a gap if r²SCAN gives it over 0.3 eV at its one k-point. The others are averaged in, and the mean is unsound if they are the majority.", "By our own rule, a cell is partly crystallised if its cations' strongest Bragg peak is over half a perfect crystal's. Glassy ones have 0.15 to 0.4 of it, and some lie between.", "The hybrid's gaps of these glasses can miss those of real films by about 2 eV either way. Silica's is 9.9 eV against a measured 8.9 (Afanas'ev and Stesmans, 2000)."], "against_photoemission": "This very pair wasn't compared. In the check's Si₀.₅₇Hf₀.₄₃O₁.₂₆N₀.₄₉ on Si, the insulator's conduction edge over the channel's valence edge is 0.38 eV above one group's measured value, and the barrier for holes is 0.60 eV above one group's measured value. Nitrogen moves the valence edge, and this design may miss by another amount.", "this_stack": {"electron_barrier_ev": 2.439, "hole_barrier_ev": 2.358, "r2scan_gap_at_one_k_point_ev": 0.344}, "mean_of_all_stacks": {"electron_barrier_ev": 2.025, "hole_barrier_ev": 2.772, "percent_with_a_gap": 70.0}, "partly_crystallised": false, "strongest_bragg_peak_of_the_cations": 0.201, "mean_atom_of_the_channel_faces": {"bonds_to_insulator_anions": 1.875, "bonds_to_insulator_cations": 0.0, "bonds_along_the_face": 0.125, "share_with_under_four_bonds": 0.0}, "largest_force_left_ev_angstrom": 0.265, "quench_ps": 13.8, "structure_from_learned_potential": {"lattice_angstrom": [[10.88, 0.0, 0.0], [0.0, 10.88, 0.0], [0.0, 0.0, 31.436]], "sites_fractional": [["Si", 0.9816, 0.9891, 0.4333], ["Si", 0.299, 0.2904, 0.4271], ["Si", 0.0204, 0.5434, 0.4378], ["Si", 0.2483, 0.7335, 0.4366], ["Si", 0.53, 0.0328, 0.4341], ["Si", 0.7327, 0.2477, 0.4337], ["Si", 0.4636, 0.4474, 0.4275], ["Si", 0.7621, 0.7945, 0.4321], ["Si", 0.1239, 0.3842, 0.3948], ["Si", 0.3828, 0.1289, 0.3885], ["Si", 0.1325, 0.8781, 0.3931], ["Si", 0.3806, 0.6224, 0.3909], ["Si", 0.625, 0.3733, 0.3855], ["Si", 0.8755, 0.133, 0.3903], ["Si", 0.6255, 0.8915, 0.3867], ["Si", 0.8727, 0.6363, 0.3912], ["Si", 0.0045, 0.2558, 0.3484], ["Si", 0.2518, 0.002, 0.3475], ["Si", 0.0044, 0.7551, 0.3474], ["Si", 0.2494, 0.502, 0.3473], ["Si", 0.502, 0.2496, 0.3434], ["Si", 0.756, 0.0082, 0.3448], ["Si", 0.5031, 0.7517, 0.3474], ["Si", 0.7533, 0.5056, 0.3468], ["Si", 0.125, 0.125, 0.3028], ["Si", 0.375, 0.375, 0.3028], ["Si", 0.125, 0.625, 0.3028], ["Si", 0.375, 0.875, 0.3028], ["Si", 0.625, 0.125, 0.3028], ["Si", 0.875, 0.375, 0.3028], ["Si", 0.625, 0.625, 0.3028], ["Si", 0.875, 0.875, 0.3028], ["Si", 0.0, 0.0, 0.2596], ["Si", 0.25, 0.25, 0.2596], ["Si", 0.0, 0.5, 0.2596], ["Si", 0.25, 0.75, 0.2596], ["Si", 0.5, 0.0, 0.2596], ["Si", 0.75, 0.25, 0.2596], ["Si", 0.5, 0.5, 0.2596], ["Si", 0.75, 0.75, 0.2596], ["Si", 0.125, 0.375, 0.2163], ["Si", 0.375, 0.125, 0.2163], ["Si", 0.125, 0.875, 0.2163], ["Si", 0.375, 0.625, 0.2163], ["Si", 0.625, 0.375, 0.2163], ["Si", 0.875, 0.125, 0.2163], ["Si", 0.625, 0.875, 0.2163], ["Si", 0.875, 0.625, 0.2163], ["Si", 0.0, 0.25, 0.173], ["Si", 0.25, 0.0, 0.173], ["Si", 0.0, 0.75, 0.173], ["Si", 0.25, 0.5, 0.173], ["Si", 0.5, 0.25, 0.173], ["Si", 0.75, 0.0, 0.173], ["Si", 0.5, 0.75, 0.173], ["Si", 0.75, 0.5, 0.173], ["Si", 0.125, 0.125, 0.1298], ["Si", 0.375, 0.375, 0.1298], ["Si", 0.125, 0.625, 0.1298], ["Si", 0.375, 0.875, 0.1298], ["Si", 0.625, 0.125, 0.1298], ["Si", 0.875, 0.375, 0.1298], ["Si", 0.625, 0.625, 0.1298], ["Si", 0.875, 0.875, 0.1298], ["Si", 0.0015, 0.9995, 0.0847], ["Si", 0.2513, 0.2477, 0.087], ["Si", 0.9943, 0.5022, 0.0867], ["Si", 0.254, 0.7448, 0.0856], ["Si", 0.5058, 0.9962, 0.089], ["Si", 0.7567, 0.2453, 0.0859], ["Si", 0.4998, 0.5001, 0.0853], ["Si", 0.7493, 0.7487, 0.0854], ["Si", 0.1245, 0.3765, 0.0468], ["Si", 0.3842, 0.1209, 0.0476], ["Si", 0.1339, 0.8756, 0.0432], ["Si", 0.3711, 0.6156, 0.0394], ["Si", 0.6344, 0.3763, 0.0448], ["Si", 0.8765, 0.1196, 0.0378], ["Si", 0.6266, 0.8777, 0.0429], ["Si", 0.8649, 0.6191, 0.0405], ["Si", 0.9907, 0.2761, 0.0017], ["Si", 0.2932, 0.9776, 0.0022], ["Si", 0.0169, 0.7297, 0.0052], ["Si", 0.2088, 0.5096, 0.9965], ["Si", 0.5216, 0.2365, 0.0066], ["Si", 0.7204, 0.0208, 0.9941], ["Si", 0.4876, 0.7634, 0.0017], ["Si", 0.7646, 0.4636, 0.9926], ["Si", 0.5082, 0.4573, 0.529], ["Si", 0.2666, 0.0633, 0.6842], ["La", 0.7598, 0.7453, 0.9312], ["O", 0.0557, 0.4163, 0.8907], ["N", 0.2832, 0.2121, 0.6987], ["O", 0.6875, 0.7506, 0.4739], ["O", 0.3996, 0.3132, 0.6214], ["O", 0.5696, 0.8978, 0.8181], ["O", 0.0976, 0.3899, 0.6771], ["O", 0.2177, 0.2448, 0.8915], ["N", 0.2361, 0.4411, 0.9477], ["N", 0.7829, 0.3335, 0.4741], ["N", 0.5936, 0.0559, 0.7411], ["La", 0.1956, 0.5916, 0.6672], ["La", 0.4804, 0.3593, 0.6846], ["La", 0.7401, 0.8785, 0.7645], ["Si", 0.6222, 0.5928, 0.8379], ["O", 0.5094, 0.0261, 0.5751], ["O", 0.1221, 0.0251, 0.695], ["O", 0.3448, 0.834, 0.8131], ["Si", 0.9598, 0.3754, 0.8504], ["N", 0.6242, 0.2184, 0.8052], ["Si", 0.8807, 0.7583, 0.6845], ["O", 0.2324, 0.415, 0.7447], ["Si", 0.4682, 0.8158, 0.8439], ["O", 0.3405, 0.6728, 0.9197], ["O", 0.2097, 0.747, 0.6173], ["O", 0.8676, 0.9541, 0.5732], ["Si", 0.1857, 0.8894, 0.6098], ["O", 0.5402, 0.6015, 0.5387], ["O", 0.4075, 0.5462, 0.6717], ["O", 0.5622, 0.8327, 0.7104], ["O", 0.6609, 0.6004, 0.7869], ["O", 0.8531, 0.4798, 0.8356], ["La", 0.8192, 0.1102, 0.8575], ["Si", 0.4429, 0.9651, 0.6158], ["Si", 0.986, 0.9883, 0.6747], ["O", 0.0344, 0.0517, 0.4755], ["O", 0.486, 0.9642, 0.4756], ["O", 0.6312, 0.1396, 0.4461], ["O", 0.2333, 0.1666, 0.8096], ["Si", 0.2149, 0.7753, 0.7958], ["N", 0.1111, 0.6237, 0.9843], ["O", 0.7601, 0.9699, 0.9477], ["O", 0.5646, 0.6893, 0.9651], ["O", 0.0463, 0.2406, 0.7353], ["Si", 0.9006, 0.8291, 0.5992], ["O", 0.1708, 0.9385, 0.562], ["O", 0.8538, 0.4955, 0.7511], ["O", 0.2388, 0.6297, 0.7818], ["O", 0.1174, 0.7638, 0.8362], ["La", 0.0469, 0.5403, 0.5532], ["Si", 0.249, 0.3304, 0.5151], ["O", 0.8759, 0.8856, 0.4454], ["N", 0.8538, 0.4193, 0.5585], ["O", 0.6838, 0.5332, 0.617], ["N", 0.6327, 0.3711, 0.5473], ["O", 0.287, 0.2383, 0.4768], ["O", 0.9896, 0.6592, 0.6803], ["N", 0.6071, 0.4445, 0.8605], ["O", 0.6368, 0.5039, 0.7077], ["O", 0.1948, 0.8511, 0.9209], ["Si", 0.518, 0.9715, 0.7051], ["O", 0.9366, 0.7418, 0.8829], ["O", 0.8106, 0.172, 0.5436], ["N", 0.4392, 0.8904, 0.8904], ["O", 0.7702, 0.697, 0.718], ["O", 0.1365, 0.6357, 0.443], ["O", 0.2793, 0.4116, 0.8278], ["Si", 0.567, 0.2912, 0.8467], ["Si", 0.7246, 0.4136, 0.5922], ["Si", 0.2007, 0.4834, 0.79], ["O", 0.7142, 0.2647, 0.7223], ["O", 0.4885, 0.6647, 0.8421], ["Si", 0.7237, 0.5675, 0.7407], ["O", 0.9509, 0.7998, 0.9654], ["Si", 0.3008, 0.3628, 0.5889], ["O", 0.8143, 0.0911, 0.7754], ["O", 0.9084, 0.9103, 0.8188], ["N", 0.8033, 0.7951, 0.6384], ["N", 0.7034, 0.4773, 0.9426], ["O", 0.7335, 0.2973, 0.6261], ["N", 0.4272, 0.2298, 0.8554], ["O", 0.312, 0.7632, 0.4809], ["O", 0.9122, 0.108, 0.6569], ["O", 0.256, 0.0661, 0.9619], ["O", 0.969, 0.2424, 0.828], ["La", 0.8865, 0.3186, 0.6855], ["N", 0.3881, 0.8684, 0.9774], ["O", 0.1392, 0.4169, 0.5011], ["La", 0.0463, 0.9953, 0.945], ["Si", 0.7763, 0.3077, 0.5266], ["N", 0.2924, 0.9909, 0.6349], ["La", 0.7143, 0.0846, 0.6032], ["La", 0.0311, 0.0844, 0.5443], ["O", 0.4649, 0.8189, 0.6078], ["Si", 0.2805, 0.2672, 0.8438], ["N", 0.0563, 0.4717, 0.8073], ["La", 0.5785, 0.6796, 0.6528], ["La", 0.7432, 0.5585, 0.4977], ["Si", 0.3413, 0.8223, 0.9256], ["La", 0.1231, 0.6414, 0.9085], ["O", 0.035, 0.9087, 0.6299], ["O", 0.8811, 0.3697, 0.9884], ["O", 0.9162, 0.6885, 0.7969], ["O", 0.6096, 0.1245, 0.9845], ["Si", 0.9245, 0.5393, 0.7949], ["O", 0.5324, 0.0199, 0.6557], ["O", 0.8479, 0.3249, 0.8884], ["Si", 0.1444, 0.3373, 0.9239], ["N", 0.9119, 0.8973, 0.7096], ["O", 0.3691, 0.9904, 0.7164], ["O", 0.953, 0.7235, 0.5693], ["Si", 0.7153, 0.385, 0.8996], ["La", 0.0486, 0.0649, 0.7775], ["Si", 0.9655, 0.7823, 0.8349], ["O", 0.5243, 0.4598, 0.4758], ["O", 0.6369, 0.2476, 0.8942], ["La", 0.4308, 0.0637, 0.7937], ["O", 0.9498, 0.5555, 0.4828], ["N", 0.3672, 0.4054, 0.5403], ["Si", 0.1661, 0.3063, 0.7133], ["O", 0.0615, 0.2469, 0.9556], ["O", 0.9878, 0.0485, 0.8852], ["O", 0.1592, 0.8755, 0.7653], ["O", 0.4603, 0.2968, 0.9644], ["O", 0.7065, 0.677, 0.8672], ["La", 0.4631, 0.5075, 0.9351], ["Si", 0.6911, 0.1679, 0.7598], ["La", 0.4701, 0.8158, 0.5245], ["O", 0.2096, 0.2582, 0.5608], ["O", 0.2059, 0.4706, 0.6027], ["La", 0.4382, 0.1116, 0.9218]]}, "structure_after_r2scan": {"lattice_angstrom": [[10.88, 0.0, 0.0], [0.0, 10.88, 0.0], [0.0, 0.0, 31.436]], "sites_fractional": [["Si", 0.9784, 0.9862, 0.4331], ["Si", 0.2976, 0.2944, 0.4261], ["Si", 0.0059, 0.5426, 0.4417], ["Si", 0.2371, 0.7302, 0.4363], ["Si", 0.5312, 0.0314, 0.4343], ["Si", 0.7374, 0.2428, 0.4345], ["Si", 0.4637, 0.4491, 0.427], ["Si", 0.7618, 0.787, 0.4333], ["Si", 0.1177, 0.3849, 0.3959], ["Si", 0.3811, 0.1282, 0.3889], ["Si", 0.1286, 0.8774, 0.3917], ["Si", 0.377, 0.6216, 0.3909], ["Si", 0.6262, 0.3723, 0.3861], ["Si", 0.875, 0.1299, 0.3888], ["Si", 0.6245, 0.8863, 0.3873], ["Si", 0.8684, 0.6336, 0.3913], ["Si", 0.004, 0.2559, 0.3484], ["Si", 0.2516, 0.0014, 0.3475], ["Si", 0.0012, 0.7521, 0.3479], ["Si", 0.2454, 0.5006, 0.348], ["Si", 0.5024, 0.2486, 0.3443], ["Si", 0.7533, 0.0048, 0.3453], ["Si", 0.5005, 0.7505, 0.3476], ["Si", 0.7521, 0.5036, 0.3469], ["Si", 0.125, 0.125, 0.3028], ["Si", 0.375, 0.375, 0.3028], ["Si", 0.125, 0.625, 0.3028], ["Si", 0.375, 0.875, 0.3028], ["Si", 0.625, 0.125, 0.3028], ["Si", 0.875, 0.375, 0.3028], ["Si", 0.625, 0.625, 0.3028], ["Si", 0.875, 0.875, 0.3028], ["Si", 0.0, 0.0, 0.2596], ["Si", 0.25, 0.25, 0.2596], ["Si", 0.0, 0.5, 0.2596], ["Si", 0.25, 0.75, 0.2596], ["Si", 0.5, 0.0, 0.2596], ["Si", 0.75, 0.25, 0.2596], ["Si", 0.5, 0.5, 0.2596], ["Si", 0.75, 0.75, 0.2596], ["Si", 0.125, 0.375, 0.2163], ["Si", 0.375, 0.125, 0.2163], ["Si", 0.125, 0.875, 0.2163], ["Si", 0.375, 0.625, 0.2163], ["Si", 0.625, 0.375, 0.2163], ["Si", 0.875, 0.125, 0.2163], ["Si", 0.625, 0.875, 0.2163], ["Si", 0.875, 0.625, 0.2163], ["Si", 0.0, 0.25, 0.173], ["Si", 0.25, 0.0, 0.173], ["Si", 0.0, 0.75, 0.173], ["Si", 0.25, 0.5, 0.173], ["Si", 0.5, 0.25, 0.173], ["Si", 0.75, 0.0, 0.173], ["Si", 0.5, 0.75, 0.173], ["Si", 0.75, 0.5, 0.173], ["Si", 0.125, 0.125, 0.1298], ["Si", 0.375, 0.375, 0.1298], ["Si", 0.125, 0.625, 0.1298], ["Si", 0.375, 0.875, 0.1298], ["Si", 0.625, 0.125, 0.1298], ["Si", 0.875, 0.375, 0.1298], ["Si", 0.625, 0.625, 0.1298], ["Si", 0.875, 0.875, 0.1298], ["Si", 0.0005, 0.0002, 0.085], ["Si", 0.2518, 0.2464, 0.0873], ["Si", 0.9942, 0.5011, 0.0867], ["Si", 0.2527, 0.7449, 0.0857], ["Si", 0.5047, 0.9972, 0.0888], ["Si", 0.7557, 0.2462, 0.0862], ["Si", 0.4988, 0.5009, 0.0855], ["Si", 0.7479, 0.7492, 0.0855], ["Si", 0.1244, 0.3732, 0.047], ["Si", 0.3816, 0.1196, 0.0469], ["Si", 0.1283, 0.874, 0.0436], ["Si", 0.3688, 0.6137, 0.0393], ["Si", 0.631, 0.3751, 0.0452], ["Si", 0.8744, 0.1204, 0.0383], ["Si", 0.6232, 0.8761, 0.0429], ["Si", 0.8607, 0.6172, 0.041], ["Si", 0.9869, 0.2774, 0.0018], ["Si", 0.2852, 0.9758, 0.0026], ["Si", 0.0137, 0.7252, 0.0059], ["Si", 0.2089, 0.5054, 0.9969], ["Si", 0.5208, 0.2343, 0.0062], ["Si", 0.7188, 0.0192, 0.9954], ["Si", 0.4827, 0.7631, 0.0015], ["Si", 0.7596, 0.462, 0.9928], ["Si", 0.5156, 0.465, 0.5269], ["Si", 0.2556, 0.0584, 0.684], ["La", 0.7538, 0.7429, 0.9303], ["O", 0.0487, 0.418, 0.8906], ["N", 0.2733, 0.2075, 0.698], ["O", 0.6923, 0.7458, 0.4762], ["O", 0.4018, 0.3014, 0.6211], ["O", 0.564, 0.8892, 0.8185], ["O", 0.0888, 0.3873, 0.6761], ["O", 0.2082, 0.2441, 0.8907], ["N", 0.232, 0.4386, 0.9477], ["N", 0.8067, 0.3217, 0.4721], ["N", 0.5814, 0.0502, 0.7412], ["La", 0.1897, 0.5874, 0.6684], ["La", 0.4715, 0.3514, 0.6862], ["La", 0.7311, 0.8744, 0.7641], ["Si", 0.6137, 0.5879, 0.8375], ["O", 0.4971, 0.0217, 0.575], ["O", 0.1106, 0.021, 0.6944], ["O", 0.3379, 0.8268, 0.8138], ["Si", 0.9538, 0.375, 0.85], ["N", 0.6128, 0.2126, 0.805], ["Si", 0.8718, 0.7556, 0.684], ["O", 0.2231, 0.4127, 0.7431], ["Si", 0.461, 0.8105, 0.8448], ["O", 0.3307, 0.6727, 0.9205], ["O", 0.1898, 0.7399, 0.6136], ["O", 0.8547, 0.9566, 0.5728], ["Si", 0.173, 0.8853, 0.6089], ["O", 0.5345, 0.6111, 0.5389], ["O", 0.4022, 0.5401, 0.671], ["O", 0.5511, 0.8277, 0.7086], ["O", 0.6508, 0.5966, 0.7862], ["O", 0.8451, 0.4766, 0.8345], ["La", 0.8111, 0.1117, 0.8559], ["Si", 0.4325, 0.9609, 0.6163], ["Si", 0.9738, 0.9869, 0.6747], ["O", 0.0315, 0.0501, 0.475], ["O", 0.4832, 0.9625, 0.4754], ["O", 0.6329, 0.1373, 0.446], ["O", 0.2261, 0.1614, 0.8093], ["Si", 0.2082, 0.7707, 0.7959], ["N", 0.112, 0.6207, 0.9875], ["O", 0.7658, 0.9661, 0.9501], ["O", 0.5579, 0.6896, 0.9642], ["O", 0.0376, 0.2375, 0.7344], ["Si", 0.8913, 0.8353, 0.6002], ["O", 0.1582, 0.9381, 0.5615], ["O", 0.8447, 0.4915, 0.7502], ["O", 0.2309, 0.6258, 0.7805], ["O", 0.1092, 0.7581, 0.8356], ["La", 0.0621, 0.5469, 0.5549], ["Si", 0.256, 0.3406, 0.5147], ["O", 0.8736, 0.8831, 0.445], ["N", 0.8696, 0.4195, 0.561], ["O", 0.6993, 0.5485, 0.6098], ["N", 0.6476, 0.3893, 0.5444], ["O", 0.2845, 0.2465, 0.4761], ["O", 0.9826, 0.6585, 0.6797], ["N", 0.5996, 0.4398, 0.8603], ["O", 0.6314, 0.5007, 0.7057], ["O", 0.1869, 0.8526, 0.9213], ["Si", 0.5071, 0.9672, 0.7048], ["O", 0.9266, 0.7393, 0.8815], ["O", 0.8097, 0.1826, 0.545], ["N", 0.4312, 0.8898, 0.8904], ["O", 0.7611, 0.6938, 0.7173], ["O", 0.1224, 0.6364, 0.4408], ["O", 0.2726, 0.4065, 0.8259], ["Si", 0.5585, 0.2858, 0.8469], ["Si", 0.7333, 0.4156, 0.5916], ["Si", 0.1921, 0.4798, 0.789], ["O", 0.6993, 0.2605, 0.7219], ["O", 0.4797, 0.6586, 0.8433], ["Si", 0.7152, 0.5644, 0.74], ["O", 0.9527, 0.784, 0.9628], ["Si", 0.3075, 0.36, 0.5887], ["O", 0.8042, 0.0891, 0.7744], ["O", 0.9016, 0.9079, 0.8176], ["N", 0.7936, 0.7936, 0.638], ["N", 0.6977, 0.4742, 0.9428], ["O", 0.7235, 0.3049, 0.6267], ["N", 0.4184, 0.2254, 0.8561], ["O", 0.2934, 0.76, 0.482], ["O", 0.901, 0.1067, 0.6567], ["O", 0.2428, 0.0648, 0.9631], ["O", 0.9642, 0.2404, 0.8284], ["La", 0.8769, 0.3149, 0.6868], ["N", 0.3809, 0.8679, 0.9777], ["O", 0.1535, 0.4382, 0.5013], ["La", 0.0323, 0.9925, 0.945], ["Si", 0.7894, 0.3213, 0.5246], ["N", 0.2808, 0.9828, 0.6349], ["La", 0.7003, 0.0939, 0.6], ["La", 0.0245, 0.0915, 0.5431], ["O", 0.4558, 0.8147, 0.6088], ["Si", 0.2727, 0.2633, 0.8432], ["N", 0.048, 0.4682, 0.8066], ["La", 0.5722, 0.6739, 0.6529], ["La", 0.7615, 0.6239, 0.5304], ["Si", 0.3331, 0.8224, 0.9257], ["La", 0.1093, 0.6458, 0.9114], ["O", 0.0218, 0.9061, 0.629], ["O", 0.88, 0.3734, 0.9881], ["O", 0.9075, 0.6856, 0.7957], ["O", 0.6098, 0.1232, 0.9842], ["Si", 0.9166, 0.5361, 0.794], ["O", 0.5213, 0.0188, 0.6555], ["O", 0.8414, 0.3241, 0.8881], ["Si", 0.138, 0.3381, 0.9234], ["N", 0.9011, 0.8942, 0.7091], ["O", 0.3579, 0.985, 0.7159], ["O", 0.9323, 0.7257, 0.5682], ["Si", 0.7084, 0.382, 0.8996], ["La", 0.0416, 0.0609, 0.7775], ["Si", 0.9577, 0.779, 0.8337], ["O", 0.5182, 0.4618, 0.4749], ["O", 0.6312, 0.2425, 0.8936], ["La", 0.4212, 0.0546, 0.7949], ["O", 0.9391, 0.5656, 0.4871], ["N", 0.3784, 0.4038, 0.5413], ["Si", 0.157, 0.3026, 0.7121], ["O", 0.0556, 0.2476, 0.9554], ["O", 0.9753, 0.0432, 0.8853], ["O", 0.155, 0.8743, 0.7659], ["O", 0.459, 0.2966, 0.9642], ["O", 0.698, 0.6717, 0.8669], ["La", 0.457, 0.5083, 0.9322], ["Si", 0.6787, 0.1626, 0.7594], ["La", 0.4476, 0.8193, 0.5249], ["O", 0.2095, 0.2653, 0.559], ["O", 0.2144, 0.4687, 0.6038], ["La", 0.4231, 0.1128, 0.9229]]}, "definitions": "The barrier for holes is the channel's valence edge less the insulator's, and that for electrons is the insulator's conduction edge less the channel's. By our own rule, the glass's valence edge passes over one filled level for every 20 anions, which in oxides usually puts it 0.2 to 0.7 eV under the highest, and with nitrogen can put it further. Its conduction edge passes over up to as many empty levels that are spread over fewer than ten atoms.", "run_times": ["r²SCAN and HSE06 on the channel's crystal in our DFT code (8 atoms): 26 s on 16 vCPUs (Intel Xeon).", "melt, quench and vibrations of the glass with PET-MAD, 6 runs (106 atoms): 914 to 2,128 s each on 4 vCPUs (AMD EPYC, Intel Xeon).", "r²SCAN relaxation of the glass in our DFT code, 6 runs (106 atoms): 327 to 614 s each on 16 vCPUs (AMD EPYC, Intel Xeon).", "levels of the glass in our DFT code, once with HSE06 and twice with dielectric-dependent PBE0, 6 runs (106 atoms): 244 to 851 s each on 16 vCPUs (AMD EPYC, Intel Xeon).", "melt and quench of the insulator on the channel with PET-MAD, 10 runs (221 atoms): 563 to 2,704 s each on 16 vCPUs (AMD EPYC, Intel Xeon).", "r²SCAN relaxation of the stack in our DFT code, 10 runs (221 atoms): 109 to 311 s each on 16 vCPUs (AMD EPYC, Intel Xeon)."]}